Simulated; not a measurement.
{"formula": "Hf8C5", "space_group": "R-3m", "property": "plasma frequency and Fermi velocity", "method": {"name": "r²SCAN", "program": "The DFT code and BoltzTraP2 26.3.1", "known_error": "In our tests on 28 metals, its plasma frequencies missed the measured ones by 13% in the median and were mostly too high, most of all in the magnets Fe and FeSn, at 1.7 and 2.6 times the measured."}, "notes": ["BoltzTraP2 interpolated the bands from 5761 irreducible k-points. The sums over the Fermi surface are at 300 K, without spin–orbit coupling. The plasma frequency is Drude's, unscreened. All electrons are taken to have one mean free path λ, which isn't calculated. Correlations that make electrons heavier are left out."], "structure": {"cell": {"a": 6.553, "c": 15.976}, "sites": [["Hf", "6c", 0, 0, 0.2444], ["Hf", "18h", 0.1629, 0.8371, 0.0869], ["C", "3a", 0, 0, 0], ["C", "3b", 0, 0, 0.5], ["C", "9d", 0.5, 0, 0.5]], "relaxed_in": "r²SCAN", "starting_structure": "a calculated one, made by putting other elements into a structure from the Materials Project or the Crystallography Open Database and relaxing it with the learned potential PET-OMat"}, "values": {"plasma_frequency_eV": 2.34, "rms_fermi_velocity_1e5_m_per_s": 3.3, "resistivity_times_mean_free_path_1e-16_ohm_m2": 32.3, "lowest_plasma_frequency_eV": 2.33, "highest_plasma_frequency_eV": 2.37, "resistivity_times_mean_free_path_along_best_axis_1e-16_ohm_m2": 32.2, "resistivity_times_mean_free_path_along_worst_axis_1e-16_ohm_m2": 32.4}, "ground_state": {"method": "r²SCAN", "program": "dft", "energy_above_hull_meV_per_atom": 26, "magnetic_order": "none"}, "notes_on_the_results": {"notes": ["The plasma frequency is 2.33 eV in the ab plane and 2.37 along c, with a root mean square of 2.34. On their own k-mesh, these sums have 0.29 states per eV and atom at the Fermi level.", "The resistivity times λ is 32.4 × 10⁻¹⁶ Ω m² in the ab plane and 32.2 along c, with a harmonic mean of 32.3."]}, "run_times": {"this_property": ["r²SCAN single point with band energies, 7 runs (13 atoms, 6×6×6 k-mesh): from 12 s (bands at 44 k-points) to 97 s (bands at 320 k-points) on 4 vCPUs, summing to 6.6 min.", "r²SCAN single point with band energies, 2 runs (13 atoms, 6×6×6 k-mesh): 4 s (bands at 1,022 k-points) and 5 s (bands at 1,023 k-points) on one H100 GPU.", "r²SCAN single point with band energies, 6 runs (13 atoms, 6×6×6 k-mesh): from 13 s (bands at 320 k-points) to 48 s (bands at 1,441 k-points) on 16 vCPUs (AMD EPYC), summing to 3.5 min.", "BoltzTraP2, band interpolation and Boltzmann transport, 5 runs (13 atoms): from 3 s (5 bands, 44 irreducible k-points) to 29 s (6 bands, 2,045 irreducible k-points) on 4 vCPUs (Intel Xeon), summing to 46 s.", "BoltzTraP2, band interpolation and Boltzmann transport (13 atoms, 6 bands, 5,761 irreducible k-points): 2.2 min on 32 vCPUs (AMD EPYC).", "Together these used 2.6 vCPU-hours and 9 s of an H100."]}}